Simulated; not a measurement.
{"series": "Guests making the same hops into vacancies of amorphous Ni₅₀Zr₅₀, in which only the guest changes", "guest": "Li", "host": "amorphous Ni₅₀Zr₅₀", "what": "One Li atom on a site of Ni or Zr, hopping into a vacancy of that site's element beside it. A real glass needn't diffuse by vacancies, which can close up, above all when it's warm.", "method": "Plane-wave PAW DFT in our DFT code, in neutral cells at the host's own lattice, with a Gaussian smearing of 0.1 eV and no vibrational terms. r²SCAN relaxed the atoms to about 0.025 eV/Å, and ran climbing-image elastic bands to 0.06, at the one k-point (¼, ¼, ¼) and without the program's default test that a top has only one unstable direction. Its energies are single points with a search for lower electronic states, on a shifted 2×2×2 mesh, with a smooth cutoff centred on 510 eV, and are extrapolated to no smearing. PBEsol and RPBE have the same structures, scaled to the host's volume in that functional, with no relaxation or search of their own, so a very low barrier can come out negative. They start from r²SCAN's state, or for a foreign guest from V to Ni afresh, with a moment on it.", "search": "The learned potential PET-MAD-S 1.6 tried 96 random vacancies, each with up to three of its nearest like atoms. 54 stayed open at both ends of a hop with a barrier, and each took its easiest such hop. r²SCAN ran 12 of them for the host's own atom, and these are among those that it confirmed. So they aren't a fair sample of all its sites, and probably favour that atom over a guest. A guest starts from that atom's band. The potential also relaxed three bowed paths for it, and r²SCAN ran the lowest that went another way, if that was about as low. Other neighbours' hops, and the vacancy's way back round the guest, weren't tried.", "definitions": "The substitution energy is that of exchanging a host atom for the guest, with both elements as reservoirs. It and the binding count from any lower state to which the host relaxed once its atom was put back (host_settled_by_eV). A vacancy's formation energy is against its own element too. The binding is positive where the guest makes the vacancy cheaper to form. The barrier is the path's top over its start. The activation over the host's own atom is the guest's barrier, less that atom's on the same hop and less the binding. An element's reference is its crystal, relaxed in each functional: body-centred cubic Li; face-centred cubic Ni (μB an atom: 0.7 in r²SCAN, 0.6 in PBEsol, 0.7 in RPBE); hexagonal close-packed Zr. A rate is (kT/h) exp(−barrier/kT), with that prefactor assumed, for a guest that is already at the start. It ignores the hop back, and so is no rate of diffusion. Neighbours lie within 0.45 Å of the sum of the two covalent radii. Charges and volumes are Bader's, and are null where the program warned of unstable basins at or beside the guest, and for Be, whose charges proved erratic. Moments are Hirshfeld's, and in a host that is otherwise no magnet a small one on the cell alone may be an artefact. atoms_near lists those within 3.6 Å of the guest, by their x, y and z from it in Å. band is at the one k-point, and gives each image's distance of the guest from its start in Å, and its energy in eV. Of the other bands, an unfinished one was usually stopped as too high, so its top is no saddle, and one to no well ends under 0.05 eV below its top. band's_warnings are the program's own codes. estimated_change_at_a_relaxed_volume_eV comes from the pressures and the bulk modulus, and isn't included in any value.", "lab_check": "This missed its check. In 14 cases in glasses of metals alone, changes between guests in the main method's mean activation over the host's own atom were set against those in measured activation energies of diffusion (Hahn et al., 1987; Dörner and Mehrer, 1991; Sharma et al., 1994; Faupel et al., 2003). They were off by a mean of 0.28 eV, or 99% of their measured size, and 3 of the 6 over 0.3 eV had the right sign. No barrier, binding, substitution energy or vacancy's energy was checked by itself.", "known_errors": "Sites differ, and one guest's barriers in one host scatter by a median 60% of their mean. A missed path leaves a barrier too high. Twice as many bowed paths from another seed moved 48 barriers by a mean of 0.000 eV (0.0% of their mean size). Going from the one k-point to the mesh moved 1309 barriers of voids and vacancies by a mean of 0.05 eV (5% of their mean size), and a 3×3×3 mesh then moved 16 voids' barriers by a mean of 0.02 eV (1% of their mean size). VASP's r²SCAN, on the same structures, differed from 23 barriers by a mean of 0.005 eV (0.5% of their mean size). The test of a top's order left 13 voids' barriers unchanged, 12 of them in metallic glasses. Three more, in trial cells of nitrides, gave no comparison, as the repeat found a lower start. No larger cell was tried.", "the_host": {"cells": "3 periodic cells with no surface, chosen from four or five for a low energy and no strong Bragg peak, though so small a cell can be partly ordered or demixed. Learned potentials quenched them from the melt (NEP89, under 1 GPa, at about 1, 20 and 30 K/ps). The learned PET-MAD-S 1.6 annealed each briefly and kept whichever of 380 or more local disturbances, swaps of unlike atoms among them, lowered it, and r²SCAN relaxed it to about zero stress. Such a glass can still settle further, and a deposited film can be more porous, less pure or crystalline.", "atoms_in_a_cell": {"Ni": 50, "Zr": 50}, "in_r²SCAN_without_spin": {"density_g_cm3": 7.52, "one_cell's_rough_bulk_modulus_GPa": 140, "states_at_the_Fermi_level_per_eV_and_atom": 0.84, "mean_Bader_charges_e": {"Ni": -1.28, "Zr": 1.28}}}, "over_the_hops": {"on_Ni_sites": {"substitution_energy_eV": {"count": 2, "mean": {"r²SCAN": 1.77, "PBEsol": 1.78, "RPBE": 1.72}, "r²SCAN's_range": [1.6, 1.94], "r²SCAN's_standard_error": 0.17, "methods'_agreement_beyond_0.05_eV": {"on_each_member's_sign": {"agree": 2, "disagree": 0}, "on_each_pair's_order": {"agree": 1, "disagree": 0}}}, "binding_to_the_vacancy_eV": {"count": 1, "mean": {"r²SCAN": -0.1, "PBEsol": -0.1, "RPBE": -0.11}, "methods'_agreement_beyond_0.05_eV": {"on_each_member's_sign": {"agree": 1, "disagree": 0}}}, "barrier_eV": {"count": 1, "mean": {"r²SCAN": 0.17, "PBEsol": 0.18, "RPBE": 0.17}, "methods'_agreement_beyond_0.05_eV": {"on_each_member's_sign": {"agree": 1, "disagree": 0}}}, "activation_over_the_host's_own_atom_eV": {"count": 1, "mean": {"r²SCAN": -0.33, "PBEsol": -0.31, "RPBE": -0.29}, "methods'_agreement_beyond_0.05_eV": {"on_each_member's_sign": {"agree": 1, "disagree": 0}}}}, "on_Zr_sites": {"substitution_energy_eV": {"count": 2, "mean": {"r²SCAN": 0.77, "PBEsol": 0.78, "RPBE": 0.66}, "r²SCAN's_range": [0.64, 0.9], "r²SCAN's_standard_error": 0.13, "methods'_agreement_beyond_0.05_eV": {"on_each_member's_sign": {"agree": 2, "disagree": 0}, "on_each_pair's_order": {"agree": 1, "disagree": 0}}}, "binding_to_the_vacancy_eV": {"count": 1, "mean": {"r²SCAN": -0.15, "PBEsol": -0.15, "RPBE": -0.1}, "methods'_agreement_beyond_0.05_eV": {"on_each_member's_sign": {"agree": 1, "disagree": 0}}}, "barrier_eV": {"count": 1, "mean": {"r²SCAN": 0.07, "PBEsol": 0.11, "RPBE": 0.13}, "methods'_agreement_beyond_0.05_eV": {"on_each_member's_sign": {"agree": 1, "disagree": 0}}}, "activation_over_the_host's_own_atom_eV": {"count": 1, "mean": {"r²SCAN": 0.07, "PBEsol": 0.05, "RPBE": 0.07}, "methods'_agreement_beyond_0.05_eV": {"on_each_member's_sign": {"agree": 1, "disagree": 0}}}}}, "hops": [{"hop": 1, "cell": 1, "between_sites_of": "Ni", "no_barrier": "From both sites the guest relaxed to within 1 Å of one place, so it makes no hop between them.", "no_binding": "The guest's places with and without the vacancy are 1.3 Å apart, so the difference between two sites might count as binding.", "doubts": ["At the start, the guest lies over 1 Å from its place in the hop of the host's own atom."], "substitution_energy_eV": {"r²SCAN": 1.6, "PBEsol": 1.61, "RPBE": 1.56}, "barrier_of_the_host's_own_atom_eV": {"r²SCAN": 0.18, "PBEsol": 0.24, "RPBE": 0.22}, "vacancy's_formation_energy_with_no_guest_eV": {"r²SCAN": 1.71, "PBEsol": 1.78, "RPBE": 1.68}, "in_r²SCAN": {"with_no_vacancy": {"distance_from_the_site_Å": 0.4, "neighbours": {"Ni": {"count": 3, "shortest_Å": 2.34, "mean_Å": 2.61}, "Zr": {"count": 7, "shortest_Å": 2.69, "mean_Å": 2.93}}, "charge_e": 0.8, "volume_Å³": 3.1, "moment_μB": 0.0}, "at_the_start": {"neighbours": {"Ni": {"count": 2, "shortest_Å": 2.77, "mean_Å": 2.79}, "Zr": {"count": 6, "shortest_Å": 2.78, "mean_Å": 2.99}}, "charge_e": 0.82, "volume_Å³": 3.6, "moment_μB": 0.0, "atoms_near": "Ni 0.22 2.44 1.30; Zr -0.29 -0.66 2.69; Zr 2.11 1.82 -0.28; Ni -0.64 -2.56 0.97; Zr -0.81 -2.14 -1.69; Zr 0.27 0.76 -2.91; Zr -2.26 1.74 1.02; Ni 1.97 0.84 2.27; Zr 3.26 -1.05 0.51; Zr -3.31 -1.06 0.51"}}}, {"hop": 2, "cell": 1, "between_sites_of": "Zr", "no_barrier": "Beside this guest, a host atom (Zr) moved into the vacancy, so the guest doesn't make this hop.", "no_binding": "The vacancy didn't stay open beside this guest.", "substitution_energy_eV": {"r²SCAN": 0.9, "PBEsol": 0.89, "RPBE": 0.77}, "barrier_of_the_host's_own_atom_eV": {"r²SCAN": 0.15, "PBEsol": 0.15, "RPBE": 0.18}, "vacancy's_formation_energy_with_no_guest_eV": {"r²SCAN": 2.95, "PBEsol": 3.17, "RPBE": 2.8}, "in_r²SCAN": {"with_no_vacancy": {"distance_from_the_site_Å": 0.0, "neighbours": {"Ni": {"count": 4, "shortest_Å": 2.48, "mean_Å": 2.62}, "Zr": {"count": 8, "shortest_Å": 3.06, "mean_Å": 3.19}}, "charge_e": 0.84, "volume_Å³": 3.4, "moment_μB": 0.0}, "at_the_start": {"neighbours": {"Ni": {"count": 5, "shortest_Å": 2.36, "mean_Å": 2.6}, "Zr": {"count": 6, "shortest_Å": 3.04, "mean_Å": 3.1}}, "charge_e": 0.83, "volume_Å³": 3.3, "moment_μB": 0.0, "atoms_near": "Ni -2.20 0.21 -0.83; Ni 2.19 0.40 0.99; Ni 1.19 2.26 -0.65; Ni -1.28 -2.10 -1.01; Ni 0.93 -1.93 -1.98; Zr 0.55 0.01 2.99; Zr -1.45 2.67 -0.27; Zr 2.05 -2.19 0.64; Zr -0.68 -0.18 -3.04; Zr 2.64 0.18 -1.68; Zr -1.94 -2.06 1.47; Ni -1.43 2.04 2.38; Zr 1.15 2.84 1.82"}}}, {"hop": 3, "cell": 2, "between_sites_of": "Zr", "barrier_eV": {"r²SCAN": 0.07, "PBEsol": 0.11, "RPBE": 0.13}, "end_over_start_eV": {"r²SCAN": -0.17, "PBEsol": -0.12, "RPBE": -0.07}, "substitution_energy_eV": {"r²SCAN": 0.64, "PBEsol": 0.68, "RPBE": 0.56}, "binding_to_the_vacancy_eV": {"r²SCAN": -0.15, "PBEsol": -0.15, "RPBE": -0.1}, "activation_over_the_host's_own_atom_eV": {"r²SCAN": 0.07, "PBEsol": 0.05, "RPBE": 0.07}, "barrier_of_the_host's_own_atom_eV": {"r²SCAN": 0.14, "PBEsol": 0.2, "RPBE": 0.16}, "vacancy's_formation_energy_with_no_guest_eV": {"r²SCAN": 1.67, "PBEsol": 1.68, "RPBE": 1.5}, "log10_of_the_hop's_rate_per_s": {"100 °C": {"r²SCAN": 12.0, "PBEsol": 11.5, "RPBE": 11.1, "spread": 0.9}, "400 °C": {"r²SCAN": 12.7, "PBEsol": 12.4, "RPBE": 12.2, "spread": 0.5}}, "in_r²SCAN": {"with_no_vacancy": {"distance_from_the_site_Å": 0.1, "neighbours": {"Ni": {"count": 6, "shortest_Å": 2.55, "mean_Å": 2.68}, "Zr": {"count": 6, "shortest_Å": 2.76, "mean_Å": 3.0}}, "charge_e": 0.83, "volume_Å³": 3.2, "moment_μB": 0.0}, "at_the_start": {"neighbours": {"Ni": {"count": 5, "shortest_Å": 2.41, "mean_Å": 2.65}, "Zr": {"count": 5, "shortest_Å": 2.71, "mean_Å": 2.98}}, "charge_e": 0.83, "volume_Å³": 3.3, "moment_μB": 0.0, "atoms_near": "Ni 0.81 -1.76 1.44; Ni 0.41 2.02 -1.73; Ni 2.07 0.48 1.64; Ni 2.41 0.73 -0.95; Zr 0.62 2.43 1.02; Ni -1.52 -2.23 -0.64; Zr 0.95 -2.17 -1.60; Zr -1.67 0.02 -2.41; Zr -2.86 -0.50 0.75; Ni -1.84 1.58 2.07; Ni 0.95 -0.03 -3.14; Zr -2.26 2.49 -0.33"}, "at_the_top": {"neighbours": {"Ni": {"count": 4, "shortest_Å": 2.27, "mean_Å": 2.58}, "Zr": {"count": 4, "shortest_Å": 2.75, "mean_Å": 3.01}}, "charge_e": 0.83, "volume_Å³": 3.4, "moment_μB": 0.0, "atoms_near": "Ni 1.31 -1.76 0.59; Ni 2.42 0.59 0.76; Ni -1.57 1.78 1.22; Zr 1.01 2.56 0.05; Zr -2.74 -0.27 -0.17; Ni -1.25 -1.98 -1.47; Ni 2.58 0.69 -1.85; Zr -1.11 0.34 -3.04; Zr 1.28 -1.90 -2.32; Zr -1.95 2.71 -1.13; Zr -0.47 -3.52 0.36; Zr -0.06 1.59 3.22; Ni 0.07 -2.31 2.75; Ni 0.84 2.28 -2.65"}, "moving_most_across_the_top": "the guest", "at_the_end": {"neighbours": {"Ni": {"count": 5, "shortest_Å": 2.31, "mean_Å": 2.62}, "Zr": {"count": 6, "shortest_Å": 2.83, "mean_Å": 3.13}}, "charge_e": 0.83, "volume_Å³": 3.4, "moment_μB": 0.0}, "jump_Å": 2.32, "neighbours_left_behind": 6, "other_atoms_that_moved_over_1_Å": [], "band": [[0.0, 0.0], [0.3, 0.02], [0.7, 0.08], [0.9, 0.1], [1.3, 0.07], [1.7, 0.0], [2.0, -0.08], [2.3, -0.12]], "moved_with_spin": false, "rise_in_the_cell's_pressure_from_start_to_top_GPa": 0.15, "estimated_change_at_a_relaxed_volume_eV": {"barrier": 0.02}}}, {"hop": 4, "cell": 3, "between_sites_of": "Ni", "barrier_eV": {"r²SCAN": 0.17, "PBEsol": 0.18, "RPBE": 0.17}, "end_over_start_eV": {"r²SCAN": -0.54, "PBEsol": -0.42, "RPBE": -0.42}, "substitution_energy_eV": {"r²SCAN": 1.94, "PBEsol": 1.94, "RPBE": 1.88}, "binding_to_the_vacancy_eV": {"r²SCAN": -0.1, "PBEsol": -0.1, "RPBE": -0.11}, "activation_over_the_host's_own_atom_eV": {"r²SCAN": -0.33, "PBEsol": -0.31, "RPBE": -0.29}, "barrier_of_the_host's_own_atom_eV": {"r²SCAN": 0.6, "PBEsol": 0.59, "RPBE": 0.57}, "vacancy's_formation_energy_with_no_guest_eV": {"r²SCAN": 1.24, "PBEsol": 1.26, "RPBE": 1.25}, "log10_of_the_hop's_rate_per_s": {"100 °C": {"r²SCAN": 10.6, "PBEsol": 10.5, "RPBE": 10.6, "spread": 0.1}, "400 °C": {"r²SCAN": 11.9, "PBEsol": 11.8, "RPBE": 11.9, "spread": 0.1}}, "in_r²SCAN": {"with_no_vacancy": {"distance_from_the_site_Å": 0.1, "neighbours": {"Ni": {"count": 2, "shortest_Å": 2.71, "mean_Å": 2.75}, "Zr": {"count": 8, "shortest_Å": 2.6, "mean_Å": 2.86}}, "charge_e": null, "moment_μB": 0.0}, "at_the_start": {"neighbours": {"Ni": {"count": 1, "shortest_Å": 2.8, "mean_Å": 2.8}, "Zr": {"count": 7, "shortest_Å": 2.66, "mean_Å": 2.84}}, "charge_e": 0.8, "volume_Å³": 3.3, "moment_μB": 0.0, "atoms_near": "Zr 1.69 1.25 -1.63; Zr -2.05 1.27 1.21; Zr 1.83 1.14 1.63; Zr 0.38 -2.37 -1.32; Zr -1.29 -1.98 1.46; Ni -0.05 2.72 0.66; Zr -2.67 -0.85 -1.15; Zr -1.21 2.36 -1.94; Zr -0.23 -0.21 -3.56"}, "at_the_top": {"neighbours": {"Ni": {"count": 1, "shortest_Å": 2.87, "mean_Å": 2.87}, "Zr": {"count": 7, "shortest_Å": 2.65, "mean_Å": 2.98}}, "charge_e": 0.81, "volume_Å³": 3.5, "moment_μB": 0.0, "atoms_near": "Zr 0.50 2.59 0.30; Zr 0.22 -0.96 2.47; Zr -1.06 -1.02 -2.40; Ni 2.48 0.43 1.38; Zr 2.40 -0.13 -1.73; Zr -2.85 -0.95 0.39; Ni 0.62 1.63 2.67; Zr -0.77 -3.19 0.12; Zr 0.25 2.21 -2.66; Zr -2.90 2.02 -0.12"}, "moving_most_across_the_top": "the guest", "at_the_end": {"neighbours": {"Ni": {"count": 2, "shortest_Å": 2.65, "mean_Å": 2.8}, "Zr": {"count": 7, "shortest_Å": 2.71, "mean_Å": 2.96}}, "charge_e": 0.81, "volume_Å³": 3.4, "moment_μB": 0.0}, "jump_Å": 3.28, "neighbours_left_behind": 5, "other_atoms_that_moved_over_1_Å": [], "band": [[0.0, 0.0], [0.3, 0.03], [1.0, 0.11], [1.5, 0.15], [2.0, 0.16], [2.4, 0.04], [2.9, -0.22], [3.2, -0.27], [3.2, -0.33], [3.3, -0.45]], "moved_with_spin": false, "rise_in_the_cell's_pressure_from_start_to_top_GPa": 0.24, "estimated_change_at_a_relaxed_volume_eV": {"barrier": 0.0}}}], "run_times": ["r²SCAN relaxations and elastic bands in our DFT code, for a hop into a vacancy, 3 runs (99 atoms): 35 to 52 s each on one H200.", "searches for lower electronic states, and single points in r²SCAN, PBEsol and RPBE, in our DFT code, 7 runs (99 to 100 atoms): 38 to 144 s each on one H200.", "a search for paths on the learned potential PET-MAD-S 1.6, 4 runs (99 atoms): 50 to 819 s each on 4 vCPUs (AMD EPYC, Intel Xeon).", "r²SCAN relaxations and elastic bands in our DFT code, for a hop into a vacancy, 5 runs (99 atoms): 26 to 204 s each on one H100.", "searches for lower electronic states, and single points in r²SCAN, PBEsol and RPBE, in our DFT code, 8 runs (99 to 100 atoms): 44 to 121 s each on one H100.", "r²SCAN relaxations in our DFT code, of a guest on the host's site, 4 runs (100 atoms): 184 to 241 s each on 8 vCPUs (AMD EPYC 9755).", "r²SCAN relaxation of an element's crystal in our DFT code, 3 runs (1 to 2 atoms): 7 to 12 s each on 8 vCPUs (AMD EPYC).", "PBEsol relaxation of an element's crystal in our DFT code, 3 runs (1 to 2 atoms): 7 to 8 s each on 8 vCPUs (AMD EPYC).", "RPBE relaxation of an element's crystal in our DFT code, 3 runs (1 to 2 atoms): 6 to 9 s each on 8 vCPUs (AMD EPYC)."]}